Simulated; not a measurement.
{"material": "Ta on CdZnTe₂(110)", "family": "semiconductors under one contact", "design": {"semiconductor": "CdZnTe2", "face": "(110)", "contact": "Ta"}, "name": "Ta on CdZnTe₂(110)", "semiconductor": "CdZnTe2", "semiconductor_face": "(110)", "contact": "Ta", "contact_structure": "bcc", "contact_space_group": "Im-3m", "spin": "none, so any magnetic order is left out", "terminating_element": null, "segregated_element": null, "method": "Periodic cells of alternating semiconductor and contact, each with two interfaces and its own orientation of the contact, which takes the strain. The learned potential PET-MAD chose each cell's endings and arrangement. Our DFT code then relaxed all but the semiconductor's middle in r²SCAN (PAW, 480 eV). A barrier joins r²SCAN's Fermi level to the bulk's HSE06 band edges through the electrostatic potential in that middle, with spin–orbit coupling in the valence edge. It and the interface energy are means of the cell's two interfaces. The interface energy is against the bulk semiconductor and the strained contact, whose strain energy is the learned potential's, at the chemical potentials given, which are in the middle of any range that is left free, and against the pure element for any added atoms. That with no reservoir has each cell at the potentials that favour it least, of those that the two crystals allow with the difference between the two mixed elements held as given. A relaxation has settled once its forces are under 0.12 eV/Å and the next step promises under 0.03 eV, or once they are under 0.35 eV/Å and two steps have gained under 0.03 eV.", "check_against_measurements": {"summary": "The calculated electron barriers were compared with 84 published values, for cleanly laid metals and a few silicides on 16 semiconductors, and their difference between two semiconductors under one contact was 0.42 eV off (root mean square), or 0.38 eV without two partly finished cases. Diamond, SiC, GaN and ZnO were then set aside, as their barriers had been 0.6 to 1.2 eV off in separate checks of changing the contact, and on the other eleven it was 0.30 eV off, against 0.58 eV for predicting none, with barriers that were 0.16 eV too low on average, and nearly 0.4 eV on ZnS, ZnTe and CdTe. The difference between two contacts on one III–V crystal was worse than predicting none, and so was that between two nitrides or other such compounds on Si or Ge. On Ge, counting a later comparison, six of the seven contacts that were calculated under 0.35 eV measure 0.49 to 0.60. The ordered alloys, InAs, GaSb, AlSb, AlP, BP, BAs, BeTe, CdSe, the polar faces of CdS, compound contacts on any of these but Si and Ge, hole barriers, interface energies and the effect of changing the face are unchecked.", "properties": {"electron barrier": {"bar": "missed, with an error in a change of 0.42 eV, against a bar of 0.40 and 1.50 for predicting no change, once two partly finished cases are counted", "least_change_taken_as_resolved": "0.45 eV"}}, "failed": {"a barrier's change between two contacts on one III–V crystal": "an error in a change of 0.22 eV, against a bar of 0.40 and 0.17 for predicting no change", "a barrier's change between two nitrides or other such compounds on Si or Ge": "an error in a change of 0.36 eV, against a bar of 0.40 and 0.26 for predicting no change"}}, "notes": ["every interface is clean and at 0 K; the search lets the outer 3 to 4 Å of each crystal mix, which for a reactive metal can take up most or all of the contact, as that may be only 11 Å thick", "the search is short and can miss the lowest arrangement, and the barriers have no image lowering or band bending", "the k-mesh is shifted to leave out the zone's centre, so states at a band's very edge aren't sampled; a negative barrier means that the Fermi level lies in the band, and its size is rough", "VASP supplied the band edges' small steps from the k-mesh to the true extrema, and the spin–orbit shift", "the two mixed elements' chemical potentials differ as the energies of formation of CdTe and ZnTe do, or as nearly as the contact allows", "CdZnTe₂ is an ordered crystal, which stands for the alloy with equal parts", "a parent compound's calculated gap is 0.2 to 0.4 eV too narrow, so this crystal's is probably narrower than the real alloy's"], "caution": "Some of these results are doubtful; see the notes after them.", "electron_barrier_eV": 0.39, "hole_barrier_eV": 1.08, "hse06_band_gap_eV": 1.48, "interface_energy_J_per_m2": 0.94, "interface_energy_with_no_reservoir_J_per_m2": 1.32, "values_are": "means over the cells", "cells_without_a_result": 0, "barrier_standard_error_eV": 0.13, "barrier_standard_error_is": "from the difference between a cell's two interfaces", "chemical_potentials_against_the_elements_eV": {"Cd": -0.56, "Zn": -0.56, "Te": -0.56, "Ta": 0.0}, "cells": [{"contact_face": "(100)", "contact_strains_percent": [1.4, -3.5], "area_angstrom2": 85.5, "formula": "Cd17Ta64Te42Zn18", "electron_barrier_eV": 0.44, "hole_barrier_eV": 1.04, "interface_energy_J_per_m2": 0.81, "rough_electron_barriers_at_the_semiconductors_upper_and_lower_faces_from_the_field_in_its_middle_eV": [0.19, 0.69], "k_mesh": [4, 2, 1], "largest_force_eV_per_angstrom": 0.119, "relaxation_settled": true, "thickest_mixed_layer_angstrom": 0.0, "contact_atoms": 64, "contact_atoms_over_3.6_angstrom_from_the_semiconductors": 38, "structure_from_the_learned_potential": {"lattice_angstrom": [[0.0, 6.376, 0.0], [-13.403, 0.0, 0.0], [-5.1, 2.708, 42.189]], "species": ["Ta", "Ta", "Ta", "Ta", "Ta", "Ta", "Ta", "Ta", "Ta", "Ta", "Ta", "Ta", "Ta", "Ta", "Ta", "Ta", "Zn", "Te", "Te", "Te", "Te", "Te", "Te", "Zn", "Te", "Te", "Cd", "Te", "Cd", "Cd", "Zn", "Te", "Zn", "Te", "Zn", "Te", "Te", "Cd", "Te", "Cd", "Te", "Cd", "Zn", "Te", "Zn", "Te", "Zn", "Te", "Te", "Cd", "Te", "Cd", "Te", "Cd", "Zn", "Te", "Zn", "Te", "Zn", "Te", "Te", "Cd", "Te", "Cd", "Te", "Cd", "Zn", "Te", "Zn", "Te", "Zn", "Te", "Te", "Cd", "Te", "Cd", "Te", "Cd", "Zn", "Zn", "Zn", "Te", "Te", "Te", "Te", "Cd", "Cd", "Te", "Te", "Te", "Te", "Te", "Zn", "Ta", "Ta", "Ta", "Ta", "Ta", "Ta", "Ta", "Ta", "Ta", "Ta", "Ta", "Ta", "Ta", "Ta", "Ta", "Ta", "Ta", "Ta", "Ta", "Ta", "Ta", "Ta", "Ta", "Ta", "Ta", "Ta", "Ta", "Ta", "Ta", "Ta", "Ta", "Ta", "Ta", "Ta", "Ta", "Ta", "Ta", "Ta", "Ta", "Ta", "Ta", "Ta", "Ta", "Ta", "Ta", "Ta", "Ta", "Ta"], "cartesian_positions_angstrom": [[-11.067, 1.57, -17.226], [-10.999, 4.75, -17.077], [-7.768, 1.573, -16.901], [-7.742, 4.763, -16.865], [-1.013, 4.758, -16.837], [-0.956, 1.567, -16.815], [-4.4, 4.768, -16.743], [-4.391, 1.579, -16.722], [-12.454, 6.312, -15.466], [-12.481, 3.185, -15.446], [-9.581, 0.126, -15.403], [-9.588, 3.031, -15.4], [-2.665, 0.029, -15.154], [-6.197, 0.086, -15.144], [-6.189, 3.067, -15.122], [-2.651, 3.099, -15.101], [-0.595, 1.494, -13.979], [-4.445, 4.733, -13.716], [-0.681, 4.78, -13.751], [-8.124, 4.765, -13.775], [-11.084, 1.58, -13.328], [-6.644, 1.628, -12.59], [-2.611, 1.75, -12.43], [-4.66, 0.247, -11.715], [-8.94, 5.069, -10.179], [-13.376, 5.11, -10.154], [-6.864, 3.244, -10.06], [-4.49, 4.863, -9.851], [-2.057, 3.332, -9.943], [-11.164, 3.538, -9.616], [-8.902, -0.071, -7.857], [-11.161, 1.429, -7.824], [-4.49, 0.07, -7.727], [-6.724, 1.492, -7.861], [-13.422, -0.038, -7.833], [-2.234, 1.481, -7.844], [-8.936, 4.912, -5.585], [-11.169, 3.188, -5.585], [-4.468, 4.912, -5.585], [-6.702, 3.188, -5.585], [-13.403, 4.912, -5.585], [-2.234, 3.188, -5.585], [-8.936, 0.0, -3.351], [-11.169, 1.464, -3.351], [-4.468, 0.0, -3.351], [-6.702, 1.464, -3.351], [-13.403, 0.0, -3.351], [-2.234, 1.464, -3.351], [-8.936, 4.912, -1.117], [-11.169, 3.188, -1.117], [-4.468, 4.912, -1.117], [-6.702, 3.188, -1.117], [-13.403, 4.912, -1.117], [-2.234, 3.188, -1.117], [-8.936, 0.0, 1.117], [-11.169, 1.464, 1.117], [-4.468, 0.0, 1.117], [-6.702, 1.464, 1.117], [-13.403, 0.0, 1.117], [-2.234, 1.464, 1.117], [-8.936, 4.912, 3.351], [-11.169, 3.188, 3.351], [-4.468, 4.912, 3.351], [-6.702, 3.188, 3.351], [-13.403, 4.912, 3.351], [-2.234, 3.188, 3.351], [-8.936, 0.0, 5.585], [-11.169, 1.464, 5.585], [-4.468, 0.0, 5.585], [-6.702, 1.464, 5.585], [-13.403, 0.0, 5.585], [-2.234, 1.464, 5.585], [-8.953, 4.874, 7.751], [-11.136, 3.122, 7.872], [-4.466, 4.805, 7.736], [-6.748, 3.125, 7.879], [-13.384, 4.858, 7.8], [-2.215, 3.099, 7.89], [-0.058, 0.369, 9.581], [-4.421, 0.28, 9.52], [-8.882, 0.022, 9.87], [-6.656, 1.45, 10.159], [-11.147, 1.492, 10.257], [-2.267, 1.528, 10.269], [-8.295, 4.586, 11.749], [-10.688, 2.64, 12.919], [-7.675, 2.114, 13.007], [-4.495, 2.679, 13.432], [-4.678, 5.863, 13.637], [-0.968, 2.685, 13.638], [-1.114, 5.871, 13.65], [-11.027, 5.89, 13.738], [-7.771, 5.917, 13.914], [-9.388, 4.11, 15.223], [-2.849, 1.115, 15.196], [-2.834, 4.246, 15.196], [-9.43, 1.242, 15.29], [-12.765, 4.262, 15.276], [-6.15, 4.137, 15.33], [-6.148, 1.183, 15.338], [-12.774, 1.1, 15.299], [-7.822, 5.843, 16.851], [-1.08, 5.865, 16.81], [-4.488, 5.856, 16.846], [-11.077, 5.858, 16.866], [-1.1, 2.68, 16.841], [-11.125, 2.687, 16.912], [-4.456, 2.68, 16.935], [-7.799, 2.67, 17.012], [-12.813, 1.071, 18.513], [-9.474, 1.061, 18.581], [-6.132, 1.052, 18.577], [-2.763, 1.071, 18.498], [-12.807, 4.284, 18.514], [-9.47, 4.286, 18.589], [-6.134, 4.286, 18.578], [-2.761, 4.282, 18.5], [-1.066, 5.869, 20.189], [-11.127, 5.868, 20.259], [-7.817, 5.863, 20.298], [-4.458, 5.865, 20.227], [-1.068, 2.678, 20.194], [-11.129, 2.678, 20.268], [-7.816, 2.674, 20.3], [-4.458, 2.675, 20.235], [-2.761, 4.276, 21.832], [-12.771, 4.278, 21.892], [-9.47, 4.277, 21.996], [-6.165, 4.274, 21.938], [-2.758, 1.084, 21.828], [-12.77, 1.088, 21.903], [-9.471, 1.085, 22.008], [-6.165, 1.081, 21.948], [-4.491, 2.666, 23.54], [-1.029, 2.669, 23.514], [-11.127, 2.672, 23.705], [-7.812, 2.68, 23.74], [-4.498, 5.879, 23.546], [-1.029, 5.887, 23.518], [-11.124, 5.889, 23.708], [-7.813, 5.872, 23.739]]}, "structure_relaxed_in_r2scan": {"lattice_angstrom": [[0.0, 6.376, 0.0], [-13.403, 0.0, 0.0], [-5.093, 2.688, 42.23]], "species": ["Ta", "Ta", "Ta", "Ta", "Ta", "Ta", "Ta", "Ta", "Ta", "Ta", "Ta", "Ta", "Ta", "Ta", "Ta", "Ta", "Zn", "Te", "Te", "Te", "Te", "Te", "Te", "Zn", "Te", "Te", "Cd", "Te", "Cd", "Cd", "Zn", "Te", "Zn", "Te", "Zn", "Te", "Te", "Cd", "Te", "Cd", "Te", "Cd", "Zn", "Te", "Zn", "Te", "Zn", "Te", "Te", "Cd", "Te", "Cd", "Te", "Cd", "Zn", "Te", "Zn", "Te", "Zn", "Te", "Te", "Cd", "Te", "Cd", "Te", "Cd", "Zn", "Te", "Zn", "Te", "Zn", "Te", "Te", "Cd", "Te", "Cd", "Te", "Cd", "Zn", "Zn", "Zn", "Te", "Te", "Te", "Te", "Cd", "Cd", "Te", "Te", "Te", "Te", "Te", "Zn", "Ta", "Ta", "Ta", "Ta", "Ta", "Ta", "Ta", "Ta", "Ta", "Ta", "Ta", "Ta", "Ta", "Ta", "Ta", "Ta", "Ta", "Ta", "Ta", "Ta", "Ta", "Ta", "Ta", "Ta", "Ta", "Ta", "Ta", "Ta", "Ta", "Ta", "Ta", "Ta", "Ta", "Ta", "Ta", "Ta", "Ta", "Ta", "Ta", "Ta", "Ta", "Ta", "Ta", "Ta", "Ta", "Ta", "Ta", "Ta"], "cartesian_positions_angstrom": [[-11.064, 1.563, -17.255], [-11.03, 4.746, -17.18], [-7.775, 1.568, -16.968], [-7.744, 4.754, -16.924], [-1.019, 4.75, -16.883], [-0.989, 1.565, -16.85], [-4.404, 4.762, -16.783], [-4.405, 1.575, -16.795], [-12.438, 6.302, -15.511], [-12.456, 3.181, -15.498], [-9.614, 0.1, -15.394], [-9.62, 3.025, -15.405], [-2.698, 0.037, -15.237], [-6.261, 0.103, -15.213], [-6.242, 3.028, -15.19], [-2.691, 3.072, -15.189], [-0.546, 1.498, -13.988], [-4.481, 4.73, -13.769], [-0.704, 4.766, -13.8], [-8.143, 4.741, -13.773], [-11.055, 1.57, -13.316], [-6.65, 1.602, -12.573], [-2.54, 1.754, -12.43], [-4.613, 0.296, -11.736], [-8.941, 5.065, -10.165], [-13.362, 5.1, -10.15], [-6.845, 3.243, -10.111], [-4.492, 4.888, -9.863], [-2.08, 3.354, -9.965], [-11.158, 3.538, -9.588], [-8.888, -0.069, -7.863], [-11.157, 1.42, -7.808], [-4.488, 0.078, -7.739], [-6.718, 1.506, -7.863], [-13.426, -0.043, -7.846], [-2.228, 1.491, -7.845], [-8.936, 4.912, -5.585], [-11.169, 3.188, -5.585], [-4.468, 4.912, -5.585], [-6.702, 3.188, -5.585], [-13.403, 4.912, -5.585], [-2.234, 3.188, -5.585], [-8.936, 0.0, -3.351], [-11.169, 1.464, -3.351], [-4.468, 0.0, -3.351], [-6.702, 1.464, -3.351], [-13.403, 0.0, -3.351], [-2.234, 1.464, -3.351], [-8.936, 4.912, -1.117], [-11.169, 3.188, -1.117], [-4.468, 4.912, -1.117], [-6.702, 3.188, -1.117], [-13.403, 4.912, -1.117], [-2.234, 3.188, -1.117], [-8.936, 0.0, 1.117], [-11.169, 1.464, 1.117], [-4.468, 0.0, 1.117], [-6.702, 1.464, 1.117], [-13.403, 0.0, 1.117], [-2.234, 1.464, 1.117], [-8.936, 4.912, 3.351], [-11.169, 3.188, 3.351], [-4.468, 4.912, 3.351], [-6.702, 3.188, 3.351], [-13.403, 4.912, 3.351], [-2.234, 3.188, 3.351], [-8.936, 0.0, 5.585], [-11.169, 1.464, 5.585], [-4.468, 0.0, 5.585], [-6.702, 1.464, 5.585], [-13.403, 0.0, 5.585], [-2.234, 1.464, 5.585], [-8.96, 4.875, 7.72], [-11.138, 3.106, 7.914], [-4.453, 4.796, 7.713], [-6.751, 3.139, 7.891], [-13.381, 4.867, 7.801], [-2.204, 3.096, 7.903], [-0.037, 0.379, 9.594], [-4.405, 0.282, 9.487], [-8.853, 0.037, 9.843], [-6.619, 1.459, 10.134], [-11.139, 1.496, 10.277], [-2.258, 1.529, 10.253], [-8.198, 4.608, 11.66], [-10.71, 2.692, 13.002], [-7.747, 2.139, 13.013], [-4.546, 2.676, 13.666], [-4.689, 5.858, 13.637], [-0.947, 2.683, 13.69], [-1.059, 5.865, 13.643], [-10.985, 5.89, 13.685], [-7.832, 5.894, 13.867], [-9.454, 4.109, 15.35], [-2.793, 1.074, 15.234], [-2.79, 4.28, 15.24], [-9.435, 1.25, 15.331], [-12.733, 4.266, 15.358], [-6.197, 4.207, 15.424], [-6.22, 1.123, 15.384], [-12.74, 1.092, 15.36], [-7.828, 5.858, 16.939], [-1.097, 5.863, 16.868], [-4.484, 5.864, 16.889], [-11.107, 5.866, 16.941], [-1.099, 2.677, 16.875], [-11.143, 2.681, 16.979], [-4.462, 2.671, 16.899], [-7.807, 2.664, 17.017], [-12.853, 1.058, 18.542], [-9.486, 1.056, 18.617], [-6.12, 1.053, 18.588], [-2.774, 1.068, 18.504], [-12.86, 4.287, 18.554], [-9.484, 4.288, 18.605], [-6.111, 4.28, 18.58], [-2.773, 4.276, 18.514], [-1.083, 5.858, 20.216], [-11.144, 5.855, 20.298], [-7.822, 5.861, 20.317], [-4.47, 5.838, 20.252], [-1.083, 2.665, 20.205], [-11.143, 2.669, 20.299], [-7.822, 2.66, 20.335], [-4.468, 2.677, 20.242], [-2.779, 4.241, 21.834], [-12.763, 4.253, 21.886], [-9.476, 4.266, 22.048], [-6.179, 4.259, 21.932], [-2.768, 1.082, 21.833], [-12.759, 1.076, 21.901], [-9.479, 1.065, 22.017], [-6.18, 1.064, 21.941], [-4.553, 2.642, 23.541], [-0.995, 2.634, 23.493], [-11.104, 2.639, 23.714], [-7.82, 2.651, 23.764], [-4.559, 5.862, 23.537], [-0.989, 5.876, 23.492], [-11.102, 5.878, 23.711], [-7.818, 5.861, 23.76]]}}, {"contact_face": "(110)", "contact_strains_percent": [-3.5, -4.4], "area_angstrom2": 57.0, "formula": "Cd11Ta48Te27Zn10", "electron_barrier_eV": 0.51, "hole_barrier_eV": 0.97, "interface_energy_J_per_m2": 0.97, "rough_electron_barriers_at_the_semiconductors_upper_and_lower_faces_from_the_field_in_its_middle_eV": [0.21, 0.81], "k_mesh": [4, 4, 1], "largest_force_eV_per_angstrom": 0.051, "relaxation_settled": true, "thickest_mixed_layer_angstrom": 0.0, "contact_atoms": 48, "contact_atoms_over_3.6_angstrom_from_the_semiconductors": 32, "structure_from_the_learned_potential": {"lattice_angstrom": [[4.468, 6.376, 0.0], [-4.468, 6.376, 0.0], [0.312, -0.616, 42.512]], "species": ["Ta", "Ta", "Ta", "Ta", "Ta", "Ta", "Ta", "Ta", "Ta", "Ta", "Ta", "Ta", "Ta", "Ta", "Ta", "Ta", "Te", "Te", "Te", "Te", "Te", "Te", "Cd", "Cd", "Zn", "Te", "Zn", "Te", "Te", "Cd", "Te", "Cd", "Zn", "Te", "Zn", "Te", "Te", "Cd", "Te", "Cd", "Zn", "Te", "Zn", "Te", "Te", "Cd", "Te", "Cd", "Zn", "Te", "Zn", "Te", "Te", "Cd", "Te", "Cd", "Zn", "Zn", "Te", "Te", "Cd", "Te", "Te", "Te", "Ta", "Ta", "Ta", "Ta", "Ta", "Ta", "Ta", "Ta", "Ta", "Ta", "Ta", "Ta", "Ta", "Ta", "Ta", "Ta", "Ta", "Ta", "Ta", "Ta", "Ta", "Ta", "Ta", "Ta", "Ta", "Ta", "Ta", "Ta", "Ta", "Ta", "Ta", "Ta"], "cartesian_positions_angstrom": [[-2.288, 6.198, -17.804], [2.18, 6.199, -17.803], [2.174, 9.389, -17.805], [-2.294, 9.388, -17.804], [-0.056, 1.421, -17.78], [-0.056, 7.797, -17.78], [-0.056, 10.978, -17.776], [-0.056, 4.602, -17.776], [2.177, 7.797, -15.43], [-2.29, 7.795, -15.43], [2.178, 4.602, -15.424], [-2.29, 4.603, -15.423], [-0.05, 12.578, -15.385], [-0.049, 6.201, -15.384], [-0.06, 3.011, -15.352], [-0.061, 9.388, -15.351], [2.558, 6.202, -13.18], [-1.908, 6.2, -13.18], [1.812, 3.005, -13.15], [1.811, 9.382, -13.15], [0.005, 11.45, -10.114], [0.005, 5.074, -10.114], [2.235, 3.528, -9.673], [-2.233, 3.527, -9.674], [-4.47, 6.347, -7.832], [-2.238, 7.83, -7.826], [-0.003, 6.348, -7.832], [2.23, 7.831, -7.826], [0.0, 11.288, -5.585], [2.234, 3.188, -5.585], [0.0, 4.912, -5.585], [2.234, 9.564, -5.585], [-4.468, 6.376, -3.351], [-2.234, 7.841, -3.351], [0.0, 6.376, -3.351], [2.234, 7.841, -3.351], [0.0, 11.288, -1.117], [2.234, 3.188, -1.117], [0.0, 4.912, -1.117], [2.234, 9.564, -1.117], [-4.468, 6.376, 1.117], [-2.234, 7.841, 1.117], [0.0, 6.376, 1.117], [2.234, 7.841, 1.117], [0.0, 11.288, 3.351], [2.234, 3.188, 3.351], [0.0, 4.912, 3.351], [2.234, 9.564, 3.351], [-4.468, 6.376, 5.585], [-2.234, 7.841, 5.585], [0.0, 6.376, 5.585], [2.234, 7.841, 5.585], [0.029, 11.201, 7.751], [2.183, 3.244, 7.764], [-0.035, 4.956, 7.866], [2.283, 9.488, 7.86], [-0.041, 0.149, 9.7], [0.113, 6.564, 9.97], [-2.273, 7.889, 10.023], [2.332, 7.953, 10.192], [1.231, 2.407, 12.506], [-0.0, 5.361, 12.63], [0.035, 12.166, 12.712], [0.178, 8.801, 12.86], [-1.993, 5.576, 14.859], [2.485, 5.595, 14.879], [0.246, 7.074, 14.952], [0.253, 3.874, 14.962], [0.251, 0.924, 14.995], [0.251, 10.461, 14.999], [2.4, 8.773, 15.023], [-1.892, 8.777, 15.097], [-1.996, 4.008, 17.336], [2.473, 7.166, 17.336], [0.245, 5.552, 17.352], [-1.977, 7.151, 17.358], [2.492, 4.018, 17.364], [0.244, 11.998, 17.367], [0.249, 8.768, 17.37], [0.25, 2.403, 17.409], [-1.979, 8.773, 19.816], [2.482, 5.588, 19.813], [0.248, 7.174, 19.812], [0.249, 0.799, 19.823], [2.477, 8.773, 19.806], [0.248, 10.371, 19.816], [0.249, 3.995, 19.818], [-1.985, 5.583, 19.812], [2.486, 3.99, 22.265], [2.485, 7.179, 22.263], [0.252, 8.773, 22.264], [0.252, 2.397, 22.266], [-1.983, 3.99, 22.262], [0.252, 11.961, 22.269], [0.252, 5.584, 22.267], [-1.981, 7.178, 22.264]]}, "structure_relaxed_in_r2scan": {"lattice_angstrom": [[4.468, 6.376, 0.0], [-4.468, 6.376, 0.0], [0.333, -0.626, 42.467]], "species": ["Ta", "Ta", "Ta", "Ta", "Ta", "Ta", "Ta", "Ta", "Ta", "Ta", "Ta", "Ta", "Ta", "Ta", "Ta", "Ta", "Te", "Te", "Te", "Te", "Te", "Te", "Cd", "Cd", "Zn", "Te", "Zn", "Te", "Te", "Cd", "Te", "Cd", "Zn", "Te", "Zn", "Te", "Te", "Cd", "Te", "Cd", "Zn", "Te", "Zn", "Te", "Te", "Cd", "Te", "Cd", "Zn", "Te", "Zn", "Te", "Te", "Cd", "Te", "Cd", "Zn", "Zn", "Te", "Te", "Cd", "Te", "Te", "Te", "Ta", "Ta", "Ta", "Ta", "Ta", "Ta", "Ta", "Ta", "Ta", "Ta", "Ta", "Ta", "Ta", "Ta", "Ta", "Ta", "Ta", "Ta", "Ta", "Ta", "Ta", "Ta", "Ta", "Ta", "Ta", "Ta", "Ta", "Ta", "Ta", "Ta", "Ta", "Ta"], "cartesian_positions_angstrom": [[-2.318, 6.205, -17.838], [2.15, 6.204, -17.838], [2.149, 9.4, -17.83], [-2.315, 9.399, -17.826], [-0.083, 1.429, -17.904], [-0.078, 7.806, -17.916], [-0.079, 10.987, -17.905], [-0.082, 4.61, -17.9], [2.152, 7.805, -15.448], [-2.317, 7.806, -15.448], [2.149, 4.614, -15.426], [-2.313, 4.614, -15.42], [-0.056, 12.578, -15.52], [-0.058, 6.219, -15.521], [-0.105, 3.018, -15.475], [-0.11, 9.398, -15.452], [2.728, 6.223, -13.228], [-1.738, 6.225, -13.226], [1.621, 3.01, -13.195], [1.62, 9.384, -13.19], [0.057, 11.437, -10.103], [0.058, 5.06, -10.103], [2.291, 3.54, -9.591], [-2.178, 3.54, -9.592], [-4.456, 6.335, -7.836], [-2.218, 7.812, -7.795], [0.012, 6.335, -7.837], [2.249, 7.812, -7.796], [0.0, 11.288, -5.585], [2.234, 3.188, -5.585], [0.0, 4.912, -5.585], [2.234, 9.564, -5.585], [-4.468, 6.376, -3.351], [-2.234, 7.841, -3.351], [0.0, 6.376, -3.351], [2.234, 7.841, -3.351], [0.0, 11.288, -1.117], [2.234, 3.188, -1.117], [0.0, 4.912, -1.117], [2.234, 9.564, -1.117], [-4.468, 6.376, 1.117], [-2.234, 7.841, 1.117], [0.0, 6.376, 1.117], [2.234, 7.841, 1.117], [0.0, 11.288, 3.351], [2.234, 3.188, 3.351], [0.0, 4.912, 3.351], [2.234, 9.564, 3.351], [-4.468, 6.376, 5.585], [-2.234, 7.841, 5.585], [0.0, 6.376, 5.585], [2.234, 7.841, 5.585], [0.03, 11.17, 7.714], [2.168, 3.219, 7.794], [-0.025, 4.968, 7.862], [2.301, 9.471, 7.882], [-0.012, 0.206, 9.57], [0.137, 6.579, 9.983], [-2.264, 7.896, 10.059], [2.376, 7.957, 10.221], [1.083, 2.389, 12.542], [-0.003, 5.362, 12.626], [0.06, 12.136, 12.734], [0.179, 8.79, 12.87], [-2.016, 5.595, 14.886], [2.465, 5.556, 14.914], [0.238, 7.078, 14.96], [0.233, 3.875, 14.976], [0.229, 0.916, 15.014], [0.24, 10.435, 15.011], [2.415, 8.769, 15.093], [-1.935, 8.763, 15.15], [-1.986, 4.004, 17.398], [2.478, 7.156, 17.398], [0.252, 5.564, 17.362], [-1.977, 7.164, 17.431], [2.486, 3.991, 17.435], [0.25, 11.972, 17.382], [0.256, 8.765, 17.421], [0.236, 2.39, 17.424], [-1.97, 8.769, 19.774], [2.488, 5.582, 19.77], [0.247, 7.158, 19.822], [0.254, 0.796, 19.844], [2.465, 8.768, 19.74], [0.248, 10.38, 19.828], [0.253, 3.989, 19.836], [-1.977, 5.579, 19.768], [2.482, 3.978, 22.178], [2.483, 7.177, 22.174], [0.259, 8.771, 22.209], [0.248, 2.393, 22.221], [-1.984, 3.986, 22.169], [0.249, 11.961, 22.228], [0.249, 5.576, 22.219], [-1.983, 7.185, 22.181]]}}, {"contact_face": "(110)", "contact_strains_percent": [-3.5, -4.4], "area_angstrom2": 85.5, "formula": "Cd18Ta72Te43Zn19", "electron_barrier_eV": 0.23, "hole_barrier_eV": 1.24, "interface_energy_J_per_m2": 1.04, "k_mesh": [4, 2, 1], "largest_force_eV_per_angstrom": 0.101, "relaxation_settled": true, "thickest_mixed_layer_angstrom": 0.0, "contact_atoms": 72, "contact_atoms_over_3.6_angstrom_from_the_semiconductors": 48, "structure_from_the_learned_potential": {"lattice_angstrom": [[4.468, 6.376, 0.0], [-8.936, 6.376, 0.0], [-1.211, 3.584, 44.575]], "species": ["Ta", "Ta", "Ta", "Ta", "Ta", "Ta", "Ta", "Ta", "Ta", "Ta", "Ta", "Ta", "Ta", "Ta", "Ta", "Ta", "Ta", "Ta", "Ta", "Ta", "Ta", "Ta", "Ta", "Ta", "Te", "Te", "Te", "Zn", "Te", "Zn", "Te", "Te", "Te", "Te", "Cd", "Cd", "Cd", "Zn", "Te", "Zn", "Te", "Zn", "Te", "Te", "Cd", "Te", "Cd", "Te", "Cd", "Zn", "Te", "Zn", "Te", "Zn", "Te", "Te", "Cd", "Te", "Cd", "Te", "Cd", "Zn", "Te", "Zn", "Te", "Zn", "Te", "Te", "Cd", "Te", "Cd", "Te", "Cd", "Zn", "Te", "Zn", "Te", "Zn", "Te", "Te", "Cd", "Te", "Cd", "Te", "Cd", "Zn", "Zn", "Te", "Zn", "Te", "Te", "Cd", "Te", "Cd", "Cd", "Te", "Te", "Te", "Te", "Zn", "Zn", "Te", "Te", "Te", "Ta", "Ta", "Ta", "Ta", "Ta", "Ta", "Ta", "Ta", "Ta", "Ta", "Ta", "Ta", "Ta", "Ta", "Ta", "Ta", "Ta", "Ta", "Ta", "Ta", "Ta", "Ta", "Ta", "Ta", "Ta", "Ta", "Ta", "Ta", "Ta", "Ta", "Ta", "Ta", "Ta", "Ta", "Ta", "Ta", "Ta", "Ta", "Ta", "Ta", "Ta", "Ta", "Ta", "Ta", "Ta", "Ta", "Ta", "Ta"], "cartesian_positions_angstrom": [[1.086, 7.155, -17.574], [-1.186, 8.741, -17.57], [0.3, 4.49, -17.544], [-4.877, 5.027, -17.535], [-7.108, 6.626, -17.516], [-4.145, 7.685, -17.501], [-0.406, 1.835, -17.508], [3.329, 5.564, -17.483], [-1.931, 6.088, -17.498], [-2.641, 3.432, -17.498], [-3.416, 10.336, -17.452], [-6.364, 9.284, -17.432], [1.762, 5.015, -15.241], [-0.393, 6.639, -15.239], [-4.076, 12.485, -15.149], [0.28, 9.236, -15.224], [2.579, 7.69, -15.155], [-2.65, 8.211, -15.137], [-1.843, 10.887, -15.135], [-5.631, 7.162, -15.128], [-3.462, 5.514, -15.066], [1.025, 2.38, -15.052], [-1.153, 3.996, -15.05], [-4.901, 9.832, -14.858], [3.128, 5.872, -12.983], [-1.934, 6.516, -12.919], [-2.693, 2.893, -12.917], [0.412, 4.801, -12.834], [-2.899, 9.872, -12.809], [-5.198, 5.679, -12.765], [-6.39, 8.395, -12.683], [-4.541, 5.079, -10.147], [0.117, 4.769, -10.126], [-4.449, 11.47, -9.877], [-2.31, 3.365, -9.991], [-6.468, 9.597, -9.888], [-2.29, 9.786, -9.74], [-4.491, 6.397, -7.791], [-2.206, 7.778, -7.849], [-8.984, 6.429, -7.704], [-6.709, 7.825, -7.782], [0.039, 6.341, -7.854], [2.186, 7.899, -7.884], [-4.468, 4.912, -5.585], [-2.234, 9.564, -5.585], [-4.468, 11.288, -5.585], [2.234, 3.188, -5.585], [0.0, 4.912, -5.585], [-2.234, 3.188, -5.585], [-4.468, 6.376, -3.351], [-2.234, 7.841, -3.351], [-8.936, 6.376, -3.351], [-6.702, 7.841, -3.351], [0.0, 6.376, -3.351], [2.234, 7.841, -3.351], [-4.468, 4.912, -1.117], [-2.234, 9.564, -1.117], [-4.468, 11.288, -1.117], [2.234, 3.188, -1.117], [0.0, 4.912, -1.117], [-2.234, 3.188, -1.117], [-4.468, 6.376, 1.117], [-2.234, 7.841, 1.117], [-8.936, 6.376, 1.117], [-6.702, 7.841, 1.117], [0.0, 6.376, 1.117], [2.234, 7.841, 1.117], [-4.468, 4.912, 3.351], [-2.234, 9.564, 3.351], [-4.468, 11.288, 3.351], [2.234, 3.188, 3.351], [0.0, 4.912, 3.351], [-2.234, 3.188, 3.351], [-4.468, 6.376, 5.585], [-2.234, 7.841, 5.585], [-8.936, 6.376, 5.585], [-6.702, 7.841, 5.585], [0.0, 6.376, 5.585], [2.234, 7.841, 5.585], [-4.469, 4.836, 7.71], [-2.264, 9.554, 7.804], [-4.47, 11.304, 7.868], [2.237, 3.186, 7.814], [0.019, 4.927, 7.839], [-2.185, 3.162, 7.825], [-4.546, 6.288, 9.877], [0.01, 6.483, 10.0], [-2.306, 7.754, 9.984], [-8.887, 6.358, 10.128], [2.301, 7.836, 10.118], [-6.708, 7.865, 10.101], [-2.206, 3.542, 11.967], [-4.578, 4.902, 12.037], [-2.169, 9.44, 12.155], [2.22, 3.311, 12.216], [0.057, 5.129, 12.312], [-4.363, 11.202, 12.404], [-2.26, 8.367, 14.964], [1.211, 2.692, 14.984], [0.125, 5.407, 15.061], [-3.763, 11.496, 15.046], [2.62, 6.989, 15.078], [-2.719, 4.32, 15.094], [-5.561, 6.47, 15.075], [-3.795, 7.009, 17.162], [-0.108, 1.2, 17.223], [-4.618, 4.381, 17.225], [-6.039, 8.594, 17.261], [-5.395, 11.308, 17.29], [-3.178, 9.691, 17.285], [-0.843, 8.124, 17.348], [-2.381, 2.712, 17.344], [-1.547, 5.426, 17.37], [1.266, 6.465, 17.416], [0.638, 3.831, 17.426], [-6.905, 5.924, 17.395], [-3.125, 4.887, 19.654], [-5.322, 6.489, 19.651], [-2.382, 7.555, 19.667], [-1.63, 10.215, 19.674], [-7.574, 8.077, 19.686], [2.859, 7.027, 19.708], [-4.608, 9.136, 19.682], [-3.888, 11.787, 19.716], [0.613, 8.617, 19.738], [2.115, 4.367, 19.748], [-0.89, 3.295, 19.745], [-0.146, 5.951, 19.789], [-5.348, 11.269, 22.175], [-6.093, 8.606, 22.148], [-6.832, 5.954, 22.14], [1.358, 6.491, 22.198], [0.61, 3.829, 22.186], [-0.133, 1.171, 22.165], [-0.889, 8.079, 22.161], [-1.634, 5.42, 22.173], [-2.368, 2.764, 22.175], [-3.119, 9.673, 22.136], [-3.863, 7.015, 22.132], [-4.601, 4.362, 22.134], [2.1, 4.36, 24.632], [-7.588, 8.075, 24.61], [-3.869, 11.798, 24.604], [-0.132, 5.959, 24.638], [-0.882, 3.293, 24.626], [2.842, 7.019, 24.644], [-2.375, 7.544, 24.6], [-3.111, 4.892, 24.597], [0.612, 8.614, 24.614], [-4.604, 9.139, 24.598], [-5.345, 6.484, 24.585], [-1.636, 10.2, 24.582]]}, "structure_relaxed_in_r2scan": {"lattice_angstrom": [[4.468, 6.376, 0.0], [-8.936, 6.376, 0.0], [-1.208, 3.566, 44.551]], "species": ["Ta", "Ta", "Ta", "Ta", "Ta", "Ta", "Ta", "Ta", "Ta", "Ta", "Ta", "Ta", "Ta", "Ta", "Ta", "Ta", "Ta", "Ta", "Ta", "Ta", "Ta", "Ta", "Ta", "Ta", "Te", "Te", "Te", "Zn", "Te", "Zn", "Te", "Te", "Te", "Te", "Cd", "Cd", "Cd", "Zn", "Te", "Zn", "Te", "Zn", "Te", "Te", "Cd", "Te", "Cd", "Te", "Cd", "Zn", "Te", "Zn", "Te", "Zn", "Te", "Te", "Cd", "Te", "Cd", "Te", "Cd", "Zn", "Te", "Zn", "Te", "Zn", "Te", "Te", "Cd", "Te", "Cd", "Te", "Cd", "Zn", "Te", "Zn", "Te", "Zn", "Te", "Te", "Cd", "Te", "Cd", "Te", "Cd", "Zn", "Zn", "Te", "Zn", "Te", "Te", "Cd", "Te", "Cd", "Cd", "Te", "Te", "Te", "Te", "Zn", "Zn", "Te", "Te", "Te", "Ta", "Ta", "Ta", "Ta", "Ta", "Ta", "Ta", "Ta", "Ta", "Ta", "Ta", "Ta", "Ta", "Ta", "Ta", "Ta", "Ta", "Ta", "Ta", "Ta", "Ta", "Ta", "Ta", "Ta", "Ta", "Ta", "Ta", "Ta", "Ta", "Ta", "Ta", "Ta", "Ta", "Ta", "Ta", "Ta", "Ta", "Ta", "Ta", "Ta", "Ta", "Ta", "Ta", "Ta", "Ta", "Ta", "Ta", "Ta"], "cartesian_positions_angstrom": [[1.087, 7.18, -17.593], [-1.216, 8.745, -17.592], [0.293, 4.512, -17.586], [-4.892, 5.018, -17.569], [-7.096, 6.632, -17.556], [-4.163, 7.692, -17.534], [-0.419, 1.853, -17.545], [3.33, 5.576, -17.559], [-1.935, 6.088, -17.534], [-2.662, 3.458, -17.553], [-3.426, 10.357, -17.525], [-6.384, 9.309, -17.479], [1.751, 5.005, -15.262], [-0.39, 6.626, -15.242], [-4.078, 12.497, -15.197], [0.25, 9.265, -15.23], [2.587, 7.714, -15.15], [-2.686, 8.195, -15.1], [-1.873, 10.902, -15.156], [-5.602, 7.185, -15.121], [-3.483, 5.517, -15.07], [1.021, 2.411, -15.047], [-1.166, 4.012, -15.05], [-4.905, 9.834, -14.916], [3.107, 5.876, -13.003], [-1.922, 6.521, -12.906], [-2.728, 2.864, -12.912], [0.412, 4.726, -12.875], [-2.899, 9.891, -12.817], [-5.23, 5.657, -12.777], [-6.45, 8.304, -12.653], [-4.506, 5.087, -10.147], [0.141, 4.797, -10.142], [-4.41, 11.455, -9.862], [-2.26, 3.374, -10.015], [-6.466, 9.616, -9.922], [-2.227, 9.811, -9.675], [-4.505, 6.393, -7.812], [-2.198, 7.757, -7.826], [-8.985, 6.433, -7.71], [-6.707, 7.84, -7.789], [0.059, 6.322, -7.877], [2.192, 7.906, -7.884], [-4.468, 4.912, -5.585], [-2.234, 9.564, -5.585], [-4.468, 11.288, -5.585], [2.234, 3.188, -5.585], [0.0, 4.912, -5.585], [-2.234, 3.188, -5.585], [-4.468, 6.376, -3.351], [-2.234, 7.841, -3.351], [-8.936, 6.376, -3.351], [-6.702, 7.841, -3.351], [0.0, 6.376, -3.351], [2.234, 7.841, -3.351], [-4.468, 4.912, -1.117], [-2.234, 9.564, -1.117], [-4.468, 11.288, -1.117], [2.234, 3.188, -1.117], [0.0, 4.912, -1.117], [-2.234, 3.188, -1.117], [-4.468, 6.376, 1.117], [-2.234, 7.841, 1.117], [-8.936, 6.376, 1.117], [-6.702, 7.841, 1.117], [0.0, 6.376, 1.117], [2.234, 7.841, 1.117], [-4.468, 4.912, 3.351], [-2.234, 9.564, 3.351], [-4.468, 11.288, 3.351], [2.234, 3.188, 3.351], [0.0, 4.912, 3.351], [-2.234, 3.188, 3.351], [-4.468, 6.376, 5.585], [-2.234, 7.841, 5.585], [-8.936, 6.376, 5.585], [-6.702, 7.841, 5.585], [0.0, 6.376, 5.585], [2.234, 7.841, 5.585], [-4.457, 4.841, 7.696], [-2.256, 9.559, 7.817], [-4.461, 11.305, 7.856], [2.243, 3.182, 7.834], [0.029, 4.932, 7.824], [-2.175, 3.165, 7.838], [-4.529, 6.295, 9.867], [0.027, 6.486, 9.991], [-2.282, 7.77, 9.983], [-8.85, 6.354, 10.124], [2.331, 7.831, 10.101], [-6.685, 7.882, 10.118], [-2.148, 3.55, 11.946], [-4.516, 4.921, 12.02], [-2.141, 9.488, 12.162], [2.236, 3.367, 12.238], [0.076, 5.182, 12.303], [-4.332, 11.233, 12.4], [-2.207, 8.405, 14.976], [1.158, 2.663, 14.965], [0.047, 5.414, 15.074], [-3.818, 11.336, 15.058], [2.648, 6.894, 15.12], [-2.659, 4.219, 15.063], [-5.499, 6.458, 15.155], [-3.781, 7.046, 17.28], [-0.09, 1.218, 17.256], [-4.599, 4.399, 17.22], [-6.032, 8.609, 17.25], [-5.408, 11.322, 17.303], [-3.21, 9.702, 17.293], [-0.836, 8.111, 17.37], [-2.416, 2.672, 17.341], [-1.61, 5.404, 17.357], [1.22, 6.433, 17.432], [0.616, 3.83, 17.416], [-6.96, 5.916, 17.408], [-3.15, 4.885, 19.721], [-5.346, 6.475, 19.726], [-2.372, 7.539, 19.756], [-1.645, 10.205, 19.711], [-7.552, 8.081, 19.718], [2.842, 7.006, 19.775], [-4.614, 9.128, 19.739], [-3.895, 11.802, 19.779], [0.612, 8.589, 19.789], [2.084, 4.371, 19.797], [-0.9, 3.268, 19.778], [-0.175, 5.93, 19.827], [-5.373, 11.261, 22.197], [-6.094, 8.595, 22.15], [-6.848, 5.943, 22.146], [1.328, 6.475, 22.214], [0.61, 3.819, 22.185], [-0.134, 1.165, 22.166], [-0.897, 8.073, 22.178], [-1.643, 5.405, 22.181], [-2.389, 2.744, 22.166], [-3.128, 9.67, 22.147], [-3.862, 7.019, 22.155], [-4.617, 4.361, 22.134], [2.084, 4.357, 24.623], [-7.592, 8.07, 24.574], [-3.882, 11.803, 24.582], [-0.151, 5.961, 24.631], [-0.881, 3.289, 24.575], [2.831, 7.015, 24.598], [-2.383, 7.536, 24.592], [-3.12, 4.884, 24.559], [0.599, 8.61, 24.589], [-4.61, 9.136, 24.574], [-5.36, 6.48, 24.55], [-1.643, 10.203, 24.577]]}}], "notes_on_the_results": {"notes": ["in cells 1, 2 and 3 the two interfaces together are rich in the semiconductor's anions, as the search could choose among a face's endings and add atoms; a real contact with fewer to draw on could have another barrier", "the search could add or remove atoms at the chemical potentials given, as if from a reservoir, and the interface energy includes what that gained; had the two crystals been their only source, with pure elements left over or the alloy's proportions shifted, the same cells would give 1.32 J/m², or less if those elements reacted in turn"]}, "run_times": ["structure search with the learned potential PET-MAD, 3 runs (96 to 152 atoms): 474 to 733 s each on 16 vCPUs (AMD EPYC).", "r²SCAN relaxation in our DFT code, 3 runs (96 to 152 atoms): 156 to 804 s each on 16 vCPUs (AMD EPYC).", "r²SCAN single point in our DFT code (141 atoms): 1,540 s on 16 vCPUs (AMD EPYC).", "r²SCAN single point in our DFT code (96 atoms): 412 s on 16 vCPUs (Intel Xeon).", "r²SCAN single point in our DFT code (152 atoms): 128 s on 60 vCPUs (AMD EPYC)."]}